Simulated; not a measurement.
{"formula": "CaHf(SO4)3", "space_group": "R3c", "property": "lattice thermal conductivity", "of": {"temperature_K": 300}, "method": {"name": "the phonons' Boltzmann equation with three-phonon, four-phonon and isotope scattering, and wave-like tunnelling between branches, on forces from r²SCAN", "program": "The DFT code, phono3py 4.13 and FourPhonon 1.3, with our own scripts for the force constants", "known_error": "In our tests near 300 K, some in PBEsol, crystals that were too anharmonic for this method or had imaginary modes came out at 0.3 to 4 times the measured value."}, "notes": ["The crystal is taken as perfectly ordered, and any mixing of its elements on one kind of site, as in a solid solution, would usually lower the conductivity, and greatly if their masses differ widely.", "An element's sites are numbered in the order in which the structure lists them.", "Wavevectors q are in the reciprocal axes of the conventional cell.", "The values leave out spin–orbit coupling.", "The remaining notes are on the crystal's structure and ground state.", "The gap in r²SCAN is typically 20 to 30% too narrow, by our tests."], "caution": "Some of these results are doubtful; see the notes after them.", "values": {"conductivity_W_per_m_K": null}, "structure": {"cell": {"a": 8.948, "c": 23.542}, "sites": [["Ca", "6a", 0, 0, -0.0015], ["Hf", "6a", 0, 0, 0.2103], ["S", "18b", 0.0702, 0.3718, 0.2763], ["O", "18b", 0.0279, 0.207, 0.5617], ["O", "18b", 0.0786, 0.2126, 0.2616], ["O", "18b", 0.0914, 0.4363, 0.6277], ["O", "18b", 0.194, 0.452, 0.3253]], "relaxed_in": "r²SCAN", "starting_structure": "a calculated one from the Materials Project"}, "ground_state": {"method": "r²SCAN", "program": "dft", "energy_above_hull_meV_per_atom": 0, "magnetic_order": "none"}, "notes_on_the_results": {"notes": ["The conductivity isn't settled, since at 300 K the calculated widths of its phonons are on average 37.1% of their frequencies, counting none as over 100%, and we trust this perturbation theory only up to 8%. Without four-phonon scattering, whose calculated rates are unsure once they are so high, the mean width would be 8.0%. The fitted force constants give no imaginary phonon.", "The solution itself came to 1.00 W/(m K), as a mean over directions. That and the figures below may be far off, and count as no values. In our tests, crystals that were too anharmonic mostly came out at 0.4 to 0.9 times their measured conductivities, but CuI at 4 times. The force constants were fitted to the forces in 48 randomly displaced supercells, with Born charges found by perturbation theory with r²SCAN.", "By direction, the solution came to 1.02 W/(m K) in the plane of a and b, and 0.97 along c.", "The heat capacity is 1.68 MJ/(m³ K). In displacements as large as classical thermal motion's, the cubic forces are 13% of the harmonic ones. The strongest bonds set that figure, which says little of a loosely held atom. Over all the modes, most of which carry little heat, the phonons' widths are on average 37.1% of their frequencies, and would be 8.0% without four-phonon scattering. Four-phonon collisions make 60% of the scattering of those that carry the heat.", "Half of the heat is carried by phonons below 170 cm⁻¹, and nine tenths below 579, in a spectrum that reaches 1352 and whose widest gap runs from 661 to 951. Half is carried by free paths of over 0.25 nm, in modes that hold 11% of the heat capacity. Half is carried by phonons that are faster than 1.3 km/s, and half by those that live longer than 0.20 ps. These medians follow whichever modes still carry the heat, so more scattering can raise them.", "By frequency, in steps of 100 cm⁻¹ from zero, the shares of the heat are 35, 31, 12, 6, 6, 3 and 3%, with 4% above 700. By branch, counted from the lowest at each wavevector, the first 6 carry 14, 5, 2, 2, 1 and 1%, and the other 96 together 76%.", "These are the 8 modes with the largest shares of the heat on this mesh of 225 wavevectors, each with its number of equivalent wavevectors, its frequency, speed and lifetime, and their joint share: branch 1 at q = (1/5, 0, 1/3), ×6, 27 cm⁻¹, 5.3 km/s, 0.20 ps, 4.1%; branch 1 at q = (1/5, 0, 0), ×6, 24 cm⁻¹, 3.3 km/s, 0.23 ps, 2.3%; branch 2 at q = (1/5, 0, 0), ×6, 30 cm⁻¹, 4.1 km/s, 0.11 ps, 1.6%; branch 1 at q = (0, 1/5, 1/3), ×6, 16 cm⁻¹, 3.9 km/s, 0.12 ps, 1.4%; branch 1 at q = (1/5, 0, 2/3), ×6, 19 cm⁻¹, 2.4 km/s, 0.36 ps, 1.2%; branch 35 at q = (1/5, 1/5, 1), ×12, 190 cm⁻¹, 2.1 km/s, 0.26 ps, 1.0%; branch 1 at q = (0, 1/5, 1), ×6, 31 cm⁻¹, 3.4 km/s, 0.17 ps, 1.0%; branch 35 at q = (1/5, 1/5, 2/3), ×12, 188 cm⁻¹, 1.6 km/s, 0.34 ps, 0.8%. The modes nearest Γ also stand for the longer waves that the mesh misses, so their shares, and those of the lowest frequencies, depend on the mesh. The four-phonon rates are sampled at random, so the lifetime and share of a mode that is scattered mostly that way can be far off.", "It would be 25% higher without four-phonon scattering, the same with one isotope of each element, and the same by relaxation times. Tunnelling between modes gives 95% of it, or 0.95 W/(m K), which is left out of the shares of the heat above. In grains of 100 nm, whose walls scatter every phonon, it is 1.00 W/(m K), or 100% as much. That includes 0.95 W/(m K) of tunnelling, which was calculated again with the walls' scattering added to the modes' widths. Of the heat in those grains, tunnelling aside, half is carried below 171 cm⁻¹ and nine tenths below 579, and the lowest three branches carry 21%. With tunnelling, the conductivity within such a grain is 1.02 W/(m K) along a, 1.02 along b and 0.97 along c. Tunnelling isn't calculated again for the mean values without four-phonon scattering and with one isotope of each element, but is held at 0.95 W/(m K).", "By the fitted force constants, the lowest optical mode at Γ is 45 cm⁻¹, with 94% of its kinetic energy on O (33% on O1 and 23% on O4); and the lowest mode of the waves that double the cell, at q = (1/2, 0, 1/2), is 16 cm⁻¹, with 77% of its kinetic energy on O (23% on O1 and 21% on O3) and 14% on S. Under 40 cm⁻¹ the fit can be off by tens of cm⁻¹, and can hide a weak instability. A mode can be low because its atoms are heavy, so these shares needn't show which atom is held most loosely.", "At 300 K its phonons are strongly damped. Heat then also shifts their frequencies, which is left out, and can change the value by a third or more. The widths and the four-phonon share may be too high, and the conductivity too low, since the crystal has stiff bonds, with phonons up to 1352 cm⁻¹, and where such bonds swing, as in a molecular ion, this method can overstate four-phonon scattering.", "A separate calculation of its harmonic spectrum, by frozen waves, found no imaginary mode at its own wavevectors."]}, "run_times": {"this_property": ["Drawing of randomly displaced supercells: 3 s on 4 vCPUs (AMD EPYC).", "r²SCAN single point, 52 runs: from 8 s (102 atoms, 2 k-points) to 53 s (170 atoms, 2 k-points) on 16 vCPUs (AMD EPYC), summing to 19 min.", "r²SCAN DFPT permittivity and Born charges with their ground state (34 atoms, 16 k-points, further k-points of its own for the field's response): 24 s on 16 vCPUs (AMD EPYC).", "phono3py and FourPhonon, phonon Boltzmann transport with three-phonon scattering and randomly sampled four-phonon processes, after a fit of force constants to given forces (34 atoms, 225 three-phonon q-points): 8.7 min on 16 vCPUs (AMD EPYC).", "Together these used 7.5 vCPU-hours."]}}